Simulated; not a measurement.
{"formula": "C26H34N2O4", "space_group": "P-1", "property": "effective masses", "method": {"name": "r²SCAN+rVV10 without spin–orbit coupling or phonons, as the bare bands' conductivity masses, averaged over each edge's carriers at 300 K", "program": "The DFT code and BoltzTraP2 26.3.1"}, "notes": ["A carrier's mass is the harmonic mean over directions.", "The distance to the next band is the least at one k-point, among the states within 0.1 eV of the edge.", "A density-of-states mass gives the effective density of states at 300 K, and can lie under the conductivity mass where a band isn't parabolic.", "Values are capped at 50 mₑ. A heavier mass is only rough, and the interpolation's noise can make it far too light.", "Coordinates of k are in the reciprocal axes of the conventional cell.", "The remaining notes are on the crystal's structure and ground state.", "In a crystal of molecules, the gap in r²SCAN+rVV10 was typically 35 to 45% narrower than by G₀W₀ in our tests."], "structure": {"cell": {"a": 6.727, "b": 9.079, "c": 9.97, "alpha": 110.03, "beta": 106.65, "gamma": 93.18}, "sites": [["C", "2i", 0.0092, 0.2476, 0.3908], ["C", "2i", 0.0638, 0.4495, 0.1939], ["C", "2i", 0.1065, 0.996, 0.3966], ["C", "2i", 0.1223, 0.5071, 0.7769], ["C", "2i", 0.1621, 0.9036, 0.4989], ["C", "2i", 0.1668, 0.6798, 0.6333], ["C", "2i", 0.1977, 0.3637, 0.2533], ["C", "2i", 0.2036, 0.2935, 0.3641], ["C", "2i", 0.2185, 0.5642, 0.6954], ["C", "2i", 0.2886, 0.9535, 0.0722], ["C", "2i", 0.353, 0.826, 0.1346], ["C", "2i", 0.3901, 0.3497, 0.8177], ["C", "2i", 0.4516, 0.2351, 0.8957], ["H", "2i", 0.0066, 0.0833, 0.7126], ["H", "2i", 0.1077, 0.4953, 0.117], ["H", "2i", 0.1486, 0.9944, 0.0966], ["H", "2i", 0.2107, 0.7953, 0.4368], ["H", "2i", 0.2488, 0.0343, 0.3785], ["H", "2i", 0.2219, 0.7263, 0.0873], ["H", "2i", 0.2528, 0.9077, 0.9497], ["H", "2i", 0.2978, 0.9716, 0.6001], ["H", "2i", 0.2906, 0.7132, 0.5942], ["H", "2i", 0.3375, 0.3511, 0.2195], ["H", "2i", 0.3222, 0.1352, 0.8539], ["H", "2i", 0.36, 0.5202, 0.6806], ["H", "2i", 0.3598, 0.292, 0.6958], ["H", "2i", 0.3843, 0.8725, 0.2568], ["H", "2i", 0.4145, 0.0568, 0.1219], ["H", "2i", 0.4818, 0.2929, 1.0173], ["H", "2i", 0.4817, 0.5485, 0.1372], ["O", "2i", 0.2037, 0.4054, 0.8432], ["O", "2i", 0.3761, 0.2653, 0.4307], ["N", "2i", 0.0177, 0.1374, 0.4597]], "relaxed_in": "r²SCAN+rVV10", "starting_structure": "a measured one from the Crystallography Open Database"}, "values": {"electron_mass_mₑ": 49, "electron_masses_by_direction_mₑ": {"at 2° from b": 19, "at 5° from a": "over 50", "at 2° from the normal to the ab plane": "over 50"}, "electron_density_of_states_mass_mₑ": 17, "effective_density_of_conduction_states_at_300_K_per_cm3": 1.8e+21, "conduction_bottom_at": "zone-boundary point k = (0, 0.5, 0)", "distance_to_the_next_conduction_band_eV": 0.09, "hole_mass_mₑ": 6.8, "hole_masses_by_direction_mₑ": {"at 18° from b": 3.6, "at 16° from the normal to the bc plane": 7.7, "at 17° from the normal to the ab plane": 31}, "hole_density_of_states_mass_mₑ": 6.6, "effective_density_of_valence_states_at_300_K_per_cm3": 4.2e+20, "valence_top_at": "Γ", "distance_to_the_next_valence_band_eV": 0.03}, "ground_state": {"method": "r²SCAN+rVV10", "program": "dft", "energy_above_hull_meV_per_atom": 191, "magnetic_order": "none"}, "notes_on_the_results": {"notes": ["Electrons, whose edge lies at the zone-boundary point k = (0, 0.5, 0): 19.1 mₑ at 2° from b, 140 at 5° from a and 490 at 2° from the normal to the ab plane, with a harmonic mean of 48.6. Their density-of-states mass, with all bands and valleys, is 17.3 mₑ. At the edge's own wavevector, the next band lies 0.18 eV higher. Among the states within 0.1 eV of the edge, that vertical distance falls to about 0.09 eV.", "The remaining notes are on the crystal's structure and ground state.", "Its volume ends 6% smaller than in the measured structure from which it began. The calculation leaves out thermal and zero-point expansion."], "on_the_method": {"known_error": "We have no test on crystals of molecules or on bands as narrow as its electrons' and holes', whose masses depend strongly on the functional, and whose real carriers often hop as small polarons."}}, "run_times": {"this_property": ["r²SCAN+rVV10 single point with band energies, 6 runs (66 atoms, 24 k-points): from 9 s (bands at 1 k-point) to 42 s (bands at 320 k-points) on 16 vCPUs (AMD EPYC), summing to 2.7 min.", "BoltzTraP2, band interpolation and Boltzmann transport (66 atoms, 6 bands, 369 irreducible k-points): 4 s on 4 vCPUs (AMD EPYC).", "Together these used 44 vCPU-minutes."]}}